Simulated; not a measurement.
{"formula": "DyPdPb", "space_group": "P-62m", "property": "phonon spectrum", "method": {"name": "harmonic phonons by finite displacements in r²SCAN", "program": "Our DFT code for the forces and phonopy 4.13 for the interpolation, with our own scripts for the force constants and sums", "known_error": "In our tests on crystals that r²SCAN makes metals without moments, the entropy at 298 K was typically 2% from the measured one and at worst 13% too low (13 crystals), the highest optical frequency at Γ, without any longitudinal shift, typically 4% and at worst 14% (14), and the zone's boundary wasn't tested."}, "notes": ["The force constants are from frozen waves at 6 distinct wavevectors, on a superlattice that is at least 15 Å across. The softest waves were calculated again with more k-points.", "The electrons are smeared by 0.15 eV, which weakens any anomaly that comes from the Fermi surface.", "The sums over the modes are given whether or not the crystal survives to each temperature, and leave out anharmonicity, thermal expansion and the electrons' part.", "The sums also lack the part of the 4f electrons that are held in the core.", "The k-points can move a metal's low modes far: in our tests a denser mesh raised one by half in one metal, and made a large imaginary one real in another.", "An instability that the Fermi surface causes between the calculated wavevectors could be missed, as could a weak one to a uniform strain.", "The Debye temperature is that of a Debye spectrum with the same mean frequency, and can lie far from the usual one, which rests on the sound waves.", "The dispersion's lines are in the reciprocal axes of the conventional cell, and run from Γ up to the wave that doubles the primitive cell. A point with * is interpolated, which is least sure for the lowest branches, and can make a real mode imaginary.", "The vibrations are calculated without spin–orbit coupling, which can shift them with such heavy atoms.", "Our tests of these vibrations against measurement had no crystal with a partly filled 4f shell in the core.", "The remaining notes are on the crystal's structure and ground state.", "Dy is calculated as trivalent, with its 4f electrons held in the core, so their moment and levels are left out. Its PAW file is pslibrary's, regenerated with an added f projector that was set by agreement with VASP.", "The ground state's values with spin–orbit coupling are our DFT code's without it, plus the changes that VASP finds in r²SCAN, since our DFT code can't add it with our PAW files that hold 4f electrons in the core."], "caution": "The crystal's structure or ground state is in some doubt; see the notes after the results.", "structure": {"cell": {"a": 7.801, "c": 3.833}, "sites": [["Dy", "3f", 0.3982, 0, 0], ["Pd", "1a", 0, 0, 0], ["Pd", "2d", "1/3", "2/3", 0.5], ["Pb", "3g", 0.7314, 0, 0.5]], "relaxed_in": "r²SCAN", "starting_structure": "a calculated one from the Materials Project"}, "values": {"has_imaginary_modes": false, "highest_frequency_cm-1": 163, "optical_frequencies_at_gamma_cm-1": [62, 72, 72, 72, 73, 73, 74, 82, 82, 87, 88, 88, 105, 108, 108, 117, 117, 126, 130, 131, 131, 139, 139, 148], "frequencies_at_zone_boundary_cm-1": {"A": [18, 54, 58, 58, 64, 66, 66, 77, 77, 80, 80, 92, 94, 94, 96, 97, 100, 106, 106, 123, 123, 126, 136, 136, 142, 142, 162], "L": [30, 44, 48, 54, 58, 65, 68, 71, 76, 76, 82, 86, 86, 88, 102, 103, 106, 114, 122, 124, 126, 126, 129, 134, 137, 140, 163], "M": [43, 43, 44, 51, 57, 70, 71, 74, 77, 79, 85, 86, 90, 91, 97, 98, 100, 103, 108, 116, 122, 129, 133, 136, 142, 142, 147]}, "dispersion_cm-1": {"(ζ, 0, 0)": {"ζ = 0": [0, 0, 0, 62, 72, 72, 72, 73, 73, 74, 82, 82, 87, 88, 88, 105, 108, 108, 117, 117, 126, 130, 131, 131, 139, 139, 148], "ζ = 1/4*": [23, 25, 43, 57, 62, 65, 71, 73, 76, 78, 82, 86, 87, 90, 93, 104, 106, 108, 112, 113, 124, 128, 132, 135, 140, 141, 148], "ζ = 1/2": [43, 43, 44, 51, 57, 70, 71, 74, 77, 79, 85, 86, 90, 91, 97, 98, 100, 103, 108, 116, 122, 129, 133, 136, 142, 142, 147]}, "(ζ, ζ, 0)": {"ζ = 0": [0, 0, 0, 62, 72, 72, 72, 73, 73, 74, 82, 82, 87, 88, 88, 105, 108, 108, 117, 117, 126, 130, 131, 131, 139, 139, 148], "ζ = 1/3*": [45, 48, 48, 48, 56, 56, 76, 76, 83, 86, 86, 86, 90, 90, 90, 100, 100, 103, 103, 113, 127, 127, 130, 140, 141, 141, 147], "ζ = 1/2": [43, 43, 44, 51, 57, 70, 71, 74, 77, 79, 85, 86, 90, 91, 97, 98, 100, 103, 108, 116, 122, 129, 133, 136, 142, 142, 147]}, "(0, 0, ζ)": {"ζ = 0": [0, 0, 0, 62, 72, 72, 72, 73, 73, 74, 82, 82, 87, 88, 88, 105, 108, 108, 117, 117, 126, 130, 131, 131, 139, 139, 148], "ζ = 1/4": [43, 43, 57, 58, 58, 59, 69, 72, 72, 80, 83, 83, 83, 97, 97, 104, 108, 108, 115, 124, 125, 125, 130, 130, 140, 140, 156], "ζ = 1/2": [18, 54, 58, 58, 64, 66, 66, 77, 77, 80, 80, 92, 94, 94, 96, 97, 100, 106, 106, 123, 123, 126, 136, 136, 142, 142, 162]}}, "density_of_states": {"bin_width_cm-1": 10, "percent_of_modes": [0, 0, 1, 3, 5, 7, 8, 12, 13, 6, 11, 6, 10, 12, 3, 2, 1]}, "mean_frequency_cm-1": 94, "mean_frequency_by_element_cm-1": {"Dy": 90, "Pd": 103, "Pb": 90}, "debye_temperature_of_the_mean_frequency_K": 181, "widest_gap_cm-1": 0, "zero_point_energy_meV_per_atom": 17.5, "vibrational_free_energy_meV_per_atom": {"50 K": 16, "100 K": 8, "200 K": -23, "298 K": -65, "600 K": -241, "1000 K": -534}, "vibrational_entropy_J_per_K_mol_atoms": {"50 K": 8.5, "100 K": 21.1, "200 K": 36.9, "298 K": 46.6, "600 K": 63.8, "1000 K": 76.5}, "isochoric_heat_capacity_J_per_K_mol_atoms": {"50 K": 14.2, "100 K": 21.2, "200 K": 23.9, "298 K": 24.5, "600 K": 24.8, "1000 K": 24.9}, "isochoric_specific_heat_at_298_K_J_per_g_K": 0.154, "mean_on_site_force_constant_N_per_m": {"Dy": 84, "Pd": 74, "Pb": 112}, "rms_displacement_along_one_axis_at_298_K_Å": {"Dy": 0.092, "Pd": 0.107, "Pb": 0.088}, "rms_displacement_along_one_axis_at_0_K_Å": {"Dy": 0.036, "Pd": 0.043, "Pb": 0.033}, "rms_displacement_by_axis_at_298_K_Å": {"Dy": {"c": 0.087, "perpendicular to c": 0.095}, "Pd": {"c": 0.13, "perpendicular to c": 0.093}, "Pb": {"c": 0.096, "perpendicular to c": 0.084}}}, "ground_state": {"method": "r²SCAN", "program": "our DFT code", "energy_above_hull_meV_per_atom": 0, "magnetic_order_without_4f_moments": "none"}, "notes_on_the_results": {"notes": ["The zone's boundary is listed only where a wave doubles the cell. The softest mode there has 77% of its kinetic energy on Pd and 23% on Dy. Pd moves furthest.", "The spectrum has no gap wider than 6 cm⁻¹.", "The remaining notes are on the crystal's structure and ground state.", "Learned potentials relaxed some other structures of this formula and put them higher, and DFT didn't calculate them, so one may still be lower."]}, "run_times": {"this_property": ["Our DFT code, r²SCAN single point (9 atoms, 768 k-points): 81 s on 4 vCPUs (Intel Xeon).", "Our DFT code, r²SCAN single point, 43 runs: from 33 s (9 atoms, 2,000 k-points) to 14 min (36 atoms, 192 k-points) on 16 vCPUs, summing to 3.4 h.", "phonopy, phonon spectrum and thermal properties from given force constants (9 atoms): 2 s on 4 vCPUs (AMD EPYC).", "phonopy, phonon density of states from given force constants (9 atoms): 2 s on 4 vCPUs (AMD EPYC).", "phonopy, phonon dispersion from given force constants (9 atoms): 2 s on 4 vCPUs (AMD EPYC).", "Together these used 55 vCPU-hours."]}}